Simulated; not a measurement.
{"formula": "CoP2", "space_group": "P2_1/c", "property": "the band gap in LAK, TASK, mTASK or HLE17, semilocal stand-ins for a hybrid", "method": {"name": "a meta-GGA made for gaps, starting from the crystal as relaxed in r²SCAN", "program": "VASP 6.6.1", "settings": {"functional": "LAK"}, "run_in": "LAK", "in_general": "Each meta-GGA is self-consistent on the ground state's structure and magnetic order, without spin–orbit coupling. In our tests against measured gaps, mean errors for s–p semiconductors and wide-gap insulators were: TASK +0.1 and −0.5 eV, mTASK +0.4 and +0.5, LAK −0.2 and −2.4, HLE17 −0.3 and −1.7, and r²SCAN −0.6 and −2.5. All were low for oxides with empty d shells, and TASK averaged −0.7 in oxides and fluorides. VASP gives the levels, and our own scripts find the band edges. Any check in GPAW calls Libxc through a wrapper of our own for LAK and HLE17, and makes some of its PAW files afresh."}, "values": {"band_gap_in_LAK_in_eV": 0.63, "excess_of_the_least_direct_gap_over_the_band_gap_in_LAK_in_eV": 0.02}, "structure": {"cell": {"a": 5.519, "b": 5.523, "c": 5.586, "beta": 114.34}, "sites": [["Co", "4e", 0.2279, 0.0019, 0.2123], ["P", "4e", 0.1607, 0.1279, 0.8187], ["P", "4e", 0.3424, 0.6262, 0.1327]], "relaxed_in": "r²SCAN", "starting_structure": "a measured one from the Crystallography Open Database"}, "notes_on_the_results": {"notes": ["Band gap in LAK, by VASP, on the structure that r²SCAN gave: 0.63 eV, indirect, from the zone-boundary point k = (0.5, 0, 0) to a point near k = (0.05, 0, 0.21). The least direct gap is 0.65 eV, at the zone-boundary point k = (0.5, 0, 0). Here k is in the reciprocal axes of the conventional cell.", "Band gap in r²SCAN itself, by our DFT code in the ground state: 0.56 eV, indirect, from the zone-boundary point k = (0.5, 0, 0) to a point near k = (0.04, 0, 0.22)."]}, "run_times": {"this_calculation": ["VASP, LAK ground state and band-edge search (12 atoms, 128 k-points): 9.0 min on 16 vCPUs (AMD EPYC)."]}}